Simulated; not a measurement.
{"formula": "Mg3In", "space_group": "P6_3/mmc", "property": "surface energy and work function", "of": {"face": "(1 0 -1 1)", "termination": "MgIn, with 2 Mg at 1.25 Å beneath it as cut"}, "method": {"name": "r²SCAN on a slab", "program": "dft", "known_error": "In our r²SCAN tests, work functions were 0.2 eV too low on average and up to 0.7 (37 faces of 16 crystals), and five elements' mean surface energies within 21% of measurement; compounds' are untested."}, "notes": ["The surface stress is rough: in our test on one face of a metal, it went from 0.8 to 1.9 N/m with the mesh and the thickness.", "The cut breaks 21.1 Mg–In (3.15 to 3.16 Å) and 21.1 Mg–Mg (3.16 Å) bonds per nm², for the two new faces together.", "The slab is bare and stoichiometric. A learned potential (PET-OMat) chose its cut and starting positions, from which r²SCAN relaxed it. A reconstruction may have been missed, and no other thickness was tried."], "values": {"surface_energy_J_per_m2": 0.72, "work_function_eV": 3.88, "tensile_surface_stress_averaged_over_directions_N_per_m": 1.1, "outer_atoms_move_out_from_slab_middle_A": {"In": -0.11, "Mg": 0.01}}, "structure": {"cell": {"a": 6.3, "c": 5.172}, "sites": [["Mg", "6h", 0.8329, 0.6658, 0.25], ["In", "2c", "1/3", "2/3", 0.25]], "relaxed_in": "r²SCAN", "starting_structure": "a calculated one from the Materials Project", "slab": {"atoms": 24, "thickness_A": 11.3, "surface_cell": {"a": 6.3, "b": 8.15, "gamma": 67.3}}}, "ground_state": {"method": "r²SCAN", "program": "dft", "energy_above_hull_meV_per_atom": 0, "magnetic_order": "none"}, "notes_on_the_results": {"notes": ["Another cut of this face gives 0.69 J/m²."]}, "run_times": {"this_property": ["The learned potential PET-OMat, first guess at the structure, which DFT may not use (8 atoms): 7 s on 4 vCPUs (AMD EPYC).", "The learned potential PET-OMat, screening and relaxations of candidate slabs, 3 runs (at most 112 atoms): from 39 s (1 face) to 2.1 min (12 faces) on 16 vCPUs (Intel Xeon), summing to 3.5 min.", "r²SCAN relaxation in a fixed cell, 5 runs (24 atoms, cell with vacuum): from 13 s to 23 s (both of those: 36 k-points, 4 steps) on 16 vCPUs (AMD EPYC), summing to 94 s.", "r²SCAN single point, 5 runs (24 atoms, cell with vacuum): from 11 s to 26 s (both of those: 81 k-points) on 16 vCPUs (AMD EPYC), summing to 99 s.", "r²SCAN single point, 3 runs (8 atoms): from 17 s (1,053 k-points) to 52 s (1,188 k-points) on 4 vCPUs (AMD EPYC), summing to 1.8 min.", "Together these used 1.9 vCPU-hours.", "These runs were for 5 cuts of its faces together."]}}